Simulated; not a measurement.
{"formula": "Ti4PdZn5", "space_group": "P4/mmm", "property": "Bader charges", "method": {"name": "r²SCAN, with Bader's analysis of the density", "program": "our DFT code", "known_error": "In our tests on over 100 crystals, our DFT code's and VASP's mean charges of an element differed by 0.01 e in the median, and by about 0.3 e at most, in perchlorates, where our DFT code's match a calculation with all the electrons."}, "notes": ["Sites are numbered by element in the order of the structure's list, and are given only where an element's atoms differ by 0.05 e or more.", "A Bader charge is not an oxidation state: in a salt it's usually smaller, and in an alloy it also counts how the atoms share the space.", "Our own script averages the atoms' charges, and gives any maximum of the density on a bond between two like atoms of a non-metal or metalloid to those atoms.", "Electrons between the atoms, as in an electride, count as an atom's unless the density has a maximum there.", "The remaining notes are on the crystal's structure and ground state.", "r²SCAN can give a metal moments that are too large, or that the real one lacks, and can choose the wrong order."], "caution": "The crystal's structure or ground state is in some doubt; see the notes after the results.", "values": {"mean_charges_e": {"Ti": 1.09, "Pd": -0.64, "Zn": -0.75}, "charges_of_unlike_sites_e": {"Zn1": -1.06, "Zn2": -0.25, "Zn3": -1.09}, "mean_basin_volumes_Å3": {"Ti": 12.1, "Pd": 17.4, "Zn": 17.0}}, "structure": {"cell": {"a": 3.099, "c": 15.695}, "sites": [["Ti", "2g", 0, 0, 0.1961], ["Ti", "2g", 0, 0, 0.3998], ["Pd", "1a", 0, 0, 0], ["Zn", "1d", 0.5, 0.5, 0.5], ["Zn", "2h", 0.5, 0.5, 0.0906], ["Zn", "2h", 0.5, 0.5, 0.3]], "relaxed_in": "r²SCAN", "starting_structure": "a calculated one from the Alexandria database"}, "ground_state": {"method": "r²SCAN", "program": "our DFT code", "energy_above_hull_meV_per_atom": 63, "magnetic_order": "antiferromagnetic"}, "notes_on_the_results": {"notes": ["The remaining notes are on the crystal's structure and ground state.", "Started from a learned potential's guess instead, DFT relaxes the crystal into another form, with space group P4/mmm and 15.14 Å³ per atom, which is 19 meV per atom lower, and which the energy above the hull doesn't count."]}, "run_times": {"this_property": ["Our DFT code, r²SCAN single point with Bader charges, 2 runs (10 atoms, 576 k-points, spin-polarised): 3.0 to 5.7 min each on 4 vCPUs (AMD EPYC)."]}}